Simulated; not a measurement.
{"formula": "Li4Sc3PaS8", "space_group": "R-3m", "property": "plasma frequency and Fermi velocity", "method": {"name": "r²SCAN", "program": "The DFT code and BoltzTraP2 26.3.1", "known_error": "In our tests on 28 metals, its plasma frequencies missed the measured ones by 13% in the median and were mostly too high, most of all in the magnets Fe and FeSn, at 1.7 and 2.6 times the measured."}, "notes": ["BoltzTraP2 interpolated the bands from 260 irreducible k-points. The sums over the Fermi surface are at 300 K, without spin–orbit coupling, averaged over magnetic domains. The plasma frequency is Drude's, unscreened. All electrons are taken to have one mean free path λ, which isn't calculated. Correlations that make electrons heavier are left out.", "In reality an actinide's 5f bands are much changed by spin–orbit coupling and by correlation, which are left out, so these figures are only a rough guide wherever those bands reach the Fermi level.", "These are the figures of the magnetic order that is given, and can change much with that order.", "The remaining notes are on the crystal's structure and ground state.", "Few compounds of Pa have been made, so a missing competing phase is likelier than usual.", "A partly filled 5f shell has several states in r²SCAN, and a calculation can end in one that is up to 0.1 eV per atom above the lowest, with another gap and another ranking of the magnetic orders.", "r²SCAN can give a metal moments that are too large, or that the real one lacks, and can choose the wrong order."], "caution": "The crystal's structure or ground state is in some doubt; see the notes after the results.", "structure": {"cell": {"a": 7.508, "c": 18.371}, "sites": [["Li", "3a", 0, 0, 0], ["Li", "9e", 0.5, 0, 0], ["Sc", "9d", 0.5, 0, 0.5], ["Pa", "3b", 0, 0, 0.5], ["S", "6c", 0, 0, 0.2461], ["S", "18h", 0.1609, 0.8391, 0.0838]], "relaxed_in": "r²SCAN", "starting_structure": "a calculated one from the Alexandria database"}, "values": {"plasma_frequency_eV": 1.65, "rms_fermi_velocity_1e5_m_per_s": 2.25, "resistivity_times_mean_free_path_1e-16_ohm_m2": 44.3, "lowest_plasma_frequency_eV": 1.6, "highest_plasma_frequency_eV": 1.73, "resistivity_times_mean_free_path_along_best_axis_1e-16_ohm_m2": 40.6, "resistivity_times_mean_free_path_along_worst_axis_1e-16_ohm_m2": 46.5}, "ground_state": {"method": "r²SCAN", "program": "dft", "energy_above_hull_meV_per_atom": 37, "magnetic_order": "antiferromagnetic"}, "notes_on_the_results": {"notes": ["The plasma frequency is 1.60 eV in the ab plane and 1.73 along c, with a root mean square of 1.65. On their own k-mesh, these sums have 0.38 states per eV and atom at the Fermi level.", "The resistivity times λ is 46.5 × 10⁻¹⁶ Ω m² in the ab plane and 40.6 along c, with a harmonic mean of 44.3.", "The remaining notes are on the crystal's structure and ground state.", "The ground state's moments on protactinium are the spins alone, without the orbital moments that spin–orbit coupling brings. The real moments on protactinium, and their order, may be quite different, or they may vanish.", "The ground state's Fermi level lies about 0.4 eV above a gap of about 2.1 eV, with 4 electrons between them for every 32 atoms. r²SCAN puts the filled 5f levels of protactinium too high and the empty ones too low, which can close a gap."]}, "run_times": {"this_property": ["r²SCAN single point with band energies, 5 runs (32 atoms, 378 k-points, spin-polarised): from 3.0 min (bands at 40 k-points) to 5.9 min (bands at 320 k-points) on 16 vCPUs (Intel Xeon), summing to 23 min.", "BoltzTraP2, band interpolation and Boltzmann transport, 3 runs (32 atoms, 16 bands): from 3 s (260 irreducible k-points) to 4 s (104 irreducible k-points) on 4 vCPUs (AMD EPYC), summing to 11 s.", "Together these used 6.2 vCPU-hours."]}}